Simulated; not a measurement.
{"formula": "Co8Pd", "space_group": "I4/mmm", "property": "surface energy and work function", "of": {"face": "(1 1 0)", "terminations": ["3 Co, with 3 Co at 1.71 Å beneath it as cut", "Co2Pd, with 3 Co at 1.83 Å beneath it as cut"]}, "method": {"name": "r²SCAN on a slab", "program": "dft", "known_error": "In our r²SCAN tests on four faces of Fe and Ni, work functions were 0.25 to 1.0 eV too low, and Fe's mean surface energy matched measurement; other magnets' are untested."}, "notes": ["The slab was started in the crystal's magnetic order, and no other was tried at the face.", "The surface stress is rough: in our test on one face of a metal, it went from 0.8 to 1.9 N/m with the mesh and the thickness.", "The moments are sizes, for each element's outermost atoms, however deep those lie. Each is within a sphere whose radius is about 0.4 of its atom's shortest bond, so a change in that bond at the face changes the value by that alone.", "The cut breaks 42.0 Co–Co (2.49 to 2.62 Å) and 21.0 Co–Pd (2.56 to 2.57 Å) bonds per nm², for the two new faces together.", "The slab's two sides differ, so its energy and stress are their means, and any pair of numbers is in the order of the terminations.", "The slab is bare and stoichiometric. A learned potential (PET-OMat) chose its cut and starting positions, from which r²SCAN relaxed it, with its middle held. A reconstruction may have been missed, and no other thickness was tried.", "The remaining notes are on the crystal's structure and ground state.", "r²SCAN puts the magnetic metals Cr, Fe and Co too low in energy beside many of their compounds, so one that has been made can seem unstable, most of all where that element is among its competing phases.", "r²SCAN can give a metal moments that are too large, or that the real one lacks, and can choose the wrong order."], "structure": {"cell": {"a": 7.598, "c": 3.545}, "sites": [["Co", "8h", 0.3275, 0.3275, 0], ["Co", "8i", 0.3382, 0, 0], ["Pd", "2a", 0, 0, 0]], "relaxed_in": "r²SCAN", "starting_structure": "a calculated one from the Alexandria database", "slab": {"atoms": 18, "thickness_A": 10.7, "surface_cell": {"a": 3.54, "b": 5.66, "gamma": 71.7}}}, "values": {"mean_surface_energy_J_per_m2": 2.17, "work_function_eV": [4.32, 4.55], "mean_tensile_surface_stress_averaged_over_directions_N_per_m": 2.0, "outer_atoms_move_out_from_slab_middle_A": [{"Co": -0.04}, {"Co": -0.15, "Pd": 0.1}], "moment_within_spheres_of_topmost_atoms_μB": [{"Co": 2.03, "Pd": 0.31}, {"Co": 2.08, "Pd": 0.29}], "their_moment_within_spheres_in_the_crystal_μB": [{"Co": 1.99, "Pd": 0.31}, {"Co": 2.0, "Pd": 0.31}]}, "ground_state": {"method": "r²SCAN", "program": "dft", "energy_above_hull_meV_per_atom": 42, "magnetic_order": "ferromagnetic"}, "run_times": {"this_property": ["The learned potential PET-OMat, first guess at the structure, which DFT may not use (9 atoms): 11 s on 4 vCPUs (AMD EPYC).", "The learned potential PET-OMat, screening and relaxations of candidate slabs, 3 runs (at most 96 atoms): from 53 s (1 face) to 3.3 min (12 faces) on 16 vCPUs (AMD EPYC), summing to 5.2 min.", "r²SCAN relaxation in a fixed cell (45 atoms, 25 k-points, spin-polarised, cell with vacuum, 5 steps): 98 s on 16 vCPUs (Intel Xeon).", "r²SCAN relaxation in a fixed cell (18 atoms, 121 k-points, spin-polarised, cell with vacuum, 5 steps): 6 s on one H100 GPU.", "r²SCAN relaxation in a fixed cell (27 atoms, 55 k-points, spin-polarised, cell with vacuum, 6 steps): 6.2 min on 4 vCPUs (Intel Xeon 6975P-C).", "r²SCAN single point (45 atoms, 64 k-points, spin-polarised, cell with vacuum): 8 s on one H100 GPU.", "r²SCAN single point, 2 runs (9 atoms, spin-polarised): 76 s (2,048 k-points) and 19 min (2,304 k-points) on 4 vCPUs.", "r²SCAN single point, 3 runs (spin-polarised): from 49 s (9 atoms, 3,328 k-points) to 3.0 min (27 atoms, 128 k-points, cell with vacuum) on 16 vCPUs, summing to 5.0 min.", "Together these used 4.9 vCPU-hours and 14 s of an H100.", "These runs were for 3 cuts of its faces together."]}}